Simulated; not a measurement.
{"formula": "SrLaRh2O6", "space_group": "Imm2", "property": "electric field gradients and quadrupole couplings", "method": {"name": "r²SCAN", "program": "dft", "known_error": "In our tests on 74 crystals, none a known magnet or with a U, 83 quadrupole couplings lay typically 10% from the measured ones, but small ones can be far off, and in four salts with nearly degenerate d orbitals Fe's Mössbauer splittings were mostly 1.6 to 3 times too large."}, "notes": ["The gradients are for atoms at rest. Vzz is the tensor's principal value of largest size. A coupling is the size of eQVzz/h, for the isotope's tabulated quadrupole moment Q (Stone, IAEA, INDC(NDS)-0833, 2021). A site's number counts its element's sites in the structure's order.", "The gradients are those of the magnetic state, whose order, uneven filling of the orbitals or slight distortion can give a site a gradient or an asymmetry that the structure's symmetry forbids. Where it makes a site's atoms differ, the largest is given. An NQR line leaves out the hyperfine field of that order, which would split it.", "The remaining notes are on the crystal's structure and ground state.", "Without a U, r²SCAN can turn an insulating oxide or halide with moments into a metal.", "r²SCAN can give a metal moments that are too large, or that the real one lacks, and can choose the wrong order."], "caution": "Some of these results are doubtful; see the notes after them.", "values": {"sites": {"Sr": {"Vzz_1e21_V_per_m2": -6.86, "asymmetry": 0.78, "isotope": "87Sr", "quadrupole_coupling_size_MHz": 50.6, "highest_NQR_line_MHz": 8.0}, "La": {"Vzz_1e21_V_per_m2": -12.4, "asymmetry": 0.91, "Vzz_axis": "along c (towards a neighbouring O)", "isotope": "139La", "quadrupole_coupling_size_MHz": 61.5, "highest_NQR_line_MHz": 12.0}, "Rh": {"Vzz_1e21_V_per_m2": -4.3, "asymmetry": 0.39}, "O1": {"Vzz_1e21_V_per_m2": 13.1, "asymmetry": 0.07, "isotope": "17O", "quadrupole_coupling_size_MHz": 8.11, "highest_NQR_line_MHz": 2.43}, "O2": {"Vzz_1e21_V_per_m2": 12.0, "asymmetry": 0.3, "isotope": "17O", "quadrupole_coupling_size_MHz": 7.45, "highest_NQR_line_MHz": 2.2}, "O3": {"Vzz_1e21_V_per_m2": 11.8, "asymmetry": 0.22, "isotope": "17O", "quadrupole_coupling_size_MHz": 7.32, "highest_NQR_line_MHz": 2.18}}}, "structure": {"cell": {"a": 5.484, "b": 7.926, "c": 5.652}, "sites": [["Sr", "2a", 0, 0, 0], ["La", "2b", 0, 0.5, 0.0157], ["Rh", "4d", 0, 0.2498, 0.5075], ["O", "2a", 0, 0, 0.4228], ["O", "2b", 0, 0.5, 0.5991], ["O", "8e", 0.2454, 0.3026, 0.2518]], "relaxed_in": "r²SCAN", "starting_structure": "a calculated one, made by putting other elements into a structure from the Materials Project or the Crystallography Open Database and relaxing it with the learned potential PET-OMat"}, "ground_state": {"method": "r²SCAN", "program": "dft", "energy_above_hull_meV_per_atom": 15, "magnetic_order": "ferromagnetic", "kind_of_order_is_decided_in_this_method": false}, "notes_on_the_results": {"notes": ["At Sr, Rh, O1, O2 and O3, a coarser mesh of k-points may change the gradient by up to a quarter, or by 0.04 × 10²¹ V/m² where it is small.", "Where the asymmetry is near 1, Vzz's sign and axis say little.", "The remaining notes are on the crystal's structure and ground state.", "The crystal's relaxation began in space group R32 with 10 atoms in the primitive cell, and didn't keep that symmetry.", "Another structure of this formula, one built by analogy with a form of SrPrMn₂O₆, in space group Pmn2_1, lies 14 meV per atom below the crystal.", "The magnetic order is undecided, since the lowest states are too close to rank with confidence."]}, "run_times": {"this_property": ["r²SCAN single point with electric field gradients, 2 runs (20 atoms, spin-polarised): 71 s (350 k-points) and 3.0 min (768 k-points) on 16 vCPUs (AMD EPYC)."]}}